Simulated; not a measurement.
{"formula": "Sr2Ag3AuIn4", "space_group": "P-4m2", "property": "plasma frequency and Fermi velocity", "method": {"name": "r²SCAN", "program": "The DFT code and BoltzTraP2 26.3.1", "known_error": "In our tests on 28 metals, its plasma frequencies missed the measured ones by 13% in the median and were mostly too high, most of all in the magnets Fe and FeSn, at 1.7 and 2.6 times the measured."}, "notes": ["BoltzTraP2 interpolated the bands from 544 irreducible k-points. The sums over the Fermi surface are at 300 K, without spin–orbit coupling. The plasma frequency is Drude's, unscreened. All electrons are taken to have one mean free path λ, which isn't calculated. Correlations that make electrons heavier are left out."], "structure": {"cell": {"a": 4.695, "c": 11.502}, "sites": [["Sr", "2g", 0, 0.5, 0.2427], ["Ag", "1a", 0, 0, 0], ["Ag", "2g", 0, 0.5, 0.6379], ["Au", "1b", 0.5, 0.5, 0], ["In", "1c", 0.5, 0.5, 0.5], ["In", "1d", 0, 0, 0.5], ["In", "2g", 0, 0.5, 0.8748]], "relaxed_in": "r²SCAN", "starting_structure": "a calculated one from the Alexandria database"}, "values": {"plasma_frequency_eV": 4.97, "rms_fermi_velocity_1e5_m_per_s": 7.4, "resistivity_times_mean_free_path_1e-16_ohm_m2": 15.4, "lowest_plasma_frequency_eV": 2.71, "highest_plasma_frequency_eV": 5.77, "resistivity_times_mean_free_path_along_best_axis_1e-16_ohm_m2": 11.5, "resistivity_times_mean_free_path_along_worst_axis_1e-16_ohm_m2": 48.1}, "ground_state": {"method": "r²SCAN", "program": "dft", "energy_above_hull_meV_per_atom": 43, "magnetic_order": "none"}, "notes_on_the_results": {"notes": ["The plasma frequency is 5.77 eV in the ab plane and 2.71 along c, with a root mean square of 4.97. On their own k-mesh, these sums have 0.44 states per eV and atom at the Fermi level.", "The resistivity times λ is 11.5 × 10⁻¹⁶ Ω m² in the ab plane and 48.1 along c, with a harmonic mean of 15.4."]}, "run_times": {"this_property": ["r²SCAN single point with band energies (10 atoms, 196 k-points, bands at 40 k-points): 34 s on 4 vCPUs (AMD EPYC).", "r²SCAN single point with band energies, 6 runs (10 atoms, 196 k-points): from 17 s (bands at 92 k-points) to 43 s (bands at 320 k-points) on 16 vCPUs (AMD EPYC), summing to 3.1 min.", "BoltzTraP2, band interpolation and Boltzmann transport, 4 runs (10 atoms): from 5 s (7 bands, 40 irreducible k-points) to 8 s (8 bands, 544 irreducible k-points) on 4 vCPUs (Intel Xeon), summing to 25 s.", "Together these used 53 vCPU-minutes."]}}